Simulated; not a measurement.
{"material": "VN on InGaP₂(110)", "family": "semiconductors under one contact", "design": {"semiconductor": "InGaP2", "face": "(110)", "contact": "VN"}, "name": "VN on InGaP₂(110)", "semiconductor": "InGaP2", "semiconductor_face": "(110)", "contact": "VN", "contact_structure": "rock salt", "contact_space_group": "Fm-3m", "spin": "none, so any magnetic order is left out", "terminating_element": null, "segregated_element": null, "method": "Periodic cells of alternating semiconductor and contact, each with two interfaces and its own orientation of the contact, which takes the strain. The learned potential PET-MAD chose each cell's endings and arrangement. Our DFT code then relaxed all but the semiconductor's middle in r²SCAN (PAW, 480 eV). A barrier joins r²SCAN's Fermi level to the bulk's HSE06 band edges through the electrostatic potential in that middle, with spin–orbit coupling in the valence edge. It and the interface energy are means of the cell's two interfaces. The interface energy is against the bulk semiconductor and a bulk supercell of the strained contact that is free to distort, at the chemical potentials given, which are in the middle of any range that is left free, and against the pure element for any added atoms. That supercell has the area in which the cell was searched, and is at least 8 Å thick. The interface energy with no reservoir has each cell at the potentials that favour it least, of those that the two crystals allow with the difference between the two mixed elements held as given. A relaxation has settled once its forces are under 0.12 eV/Å and the next step promises under 0.03 eV, or once they are under 0.35 eV/Å and two steps have gained under 0.03 eV.", "check_against_measurements": {"summary": "The calculated electron barriers were compared with 84 published values, for cleanly laid metals and a few silicides on 16 semiconductors, and their difference between two semiconductors under one contact was 0.42 eV off (root mean square), or 0.38 eV without two partly finished cases. Diamond, SiC, GaN and ZnO were then set aside, as their barriers had been 0.6 to 1.2 eV off in separate checks of changing the contact, and on the other eleven it was 0.30 eV off, against 0.58 eV for predicting none, with barriers that were 0.16 eV too low on average, and nearly 0.4 eV on ZnS, ZnTe and CdTe. The difference between two contacts on one III–V crystal was worse than predicting none, and so was that between two nitrides or other such compounds on Si or Ge. On Ge, counting a later comparison, six of the seven contacts that were calculated under 0.35 eV measure 0.49 to 0.60. The ordered alloys, InAs, GaSb, AlSb, AlP, BP, BAs, BeTe, CdSe, the polar faces of CdS, compound contacts on any of these but Si and Ge, hole barriers, interface energies and the effect of changing the face are unchecked.", "properties": {"electron barrier": {"bar": "missed, with an error in a change of 0.42 eV, against a bar of 0.40 and 1.50 for predicting no change, once two partly finished cases are counted", "least_change_taken_as_resolved": "0.45 eV"}}, "failed": {"a barrier's change between two contacts on one III–V crystal": "an error in a change of 0.22 eV, against a bar of 0.40 and 0.17 for predicting no change", "a barrier's change between two nitrides or other such compounds on Si or Ge": "an error in a change of 0.36 eV, against a bar of 0.40 and 0.26 for predicting no change"}}, "notes": ["every interface is clean and at 0 K; the search lets the outer 3 to 4 Å of each crystal mix, which for a reactive metal can take up most or all of the contact, as that may be only 11 Å thick", "the search is short and can miss the lowest arrangement, and the barriers have no image lowering or band bending", "the k-mesh is shifted to leave out the zone's centre, so states at a band's very edge aren't sampled; a negative barrier means that the Fermi level lies in the band, and its size is rough", "VASP supplied the band edges' small steps from the k-mesh to the true extrema, and the spin–orbit shift", "the two mixed elements' chemical potentials differ as the energies of formation of InP and GaP do, or as nearly as the contact allows", "InGaP₂ is an ordered crystal, which stands for the alloy with equal parts"], "electron_barrier_eV": 0.98, "hole_barrier_eV": 0.76, "hse06_band_gap_eV": 1.73, "interface_energy_J_per_m2": 1.44, "interface_energy_with_no_reservoir_J_per_m2": 1.8, "values_are": "means over the cells", "cells_without_a_result": 0, "barrier_standard_error_eV": 0.12, "barrier_standard_error_is": "from the difference between a cell's two interfaces", "chemical_potentials_against_the_elements_eV": {"In": -0.35, "Ga": -0.64, "P": -0.35, "V": -1.15, "N": -1.15}, "cells": [{"contact_face": "(100)", "contact_strains_percent": [3.5, -1.5], "area_angstrom2": 68.6, "formula": "Ga18In21N53P39V56", "electron_barrier_eV": 0.91, "hole_barrier_eV": 0.82, "interface_energy_J_per_m2": 1.4, "rough_electron_barriers_at_the_semiconductors_upper_and_lower_faces_from_the_field_in_its_middle_eV": [0.96, 0.86], "k_mesh": [6, 2, 1], "largest_force_eV_per_angstrom": 0.11, "relaxation_settled": true, "thickest_mixed_layer_angstrom": 0.0, "contact_atoms": 109, "contact_atoms_over_3.6_angstrom_from_the_semiconductors": 76, "structure_from_the_learned_potential": {"lattice_angstrom": [[0.0, 5.714, 0.0], [-12.006, 0.0, 0.0], [-1.536, 1.995, 40.998]], "species": ["N", "N", "N", "N", "V", "N", "N", "V", "N", "N", "V", "V", "V", "V", "V", "V", "V", "V", "V", "V", "V", "N", "N", "V", "V", "N", "V", "N", "N", "N", "N", "N", "In", "P", "P", "P", "In", "In", "P", "P", "P", "Ga", "Ga", "Ga", "In", "In", "In", "P", "P", "P", "Ga", "P", "Ga", "P", "Ga", "P", "P", "In", "P", "In", "P", "In", "Ga", "P", "Ga", "P", "Ga", "P", "P", "In", "P", "In", "P", "In", "Ga", "P", "Ga", "P", "Ga", "P", "P", "In", "P", "In", "P", "In", "Ga", "P", "Ga", "P", "Ga", "P", "P", "P", "In", "In", "P", "In", "Ga", "Ga", "P", "P", "P", "Ga", "In", "P", "In", "In", "P", "P", "N", "N", "V", "N", "N", "N", "V", "V", "V", "V", "V", "V", "V", "V", "V", "V", "N", "V", "V", "N", "N", "N", "V", "V", "N", "N", "N", "N", "V", "N", "N", "N", "N", "N", "N", "N", "N", "V", "V", "V", "V", "V", "V", "V", "V", "N", "N", "N", "N", "N", "N", "N", "N", "V", "V", "V", "V", "V", "V", "V", "V", "N", "N", "N", "N", "N", "N", "N", "N", "V", "V", "V", "V", "V", "V", "V", "V"], "cartesian_positions_angstrom": [[-9.888, 2.023, -16.709], [-10.048, 4.893, -16.692], [-7.0, 2.031, -16.665], [-1.072, 2.04, -16.609], [-8.441, 3.641, -16.677], [-0.926, 4.873, -16.613], [-3.911, 2.016, -16.586], [-11.48, 3.27, -16.663], [-4.014, 4.882, -16.561], [-6.87, 4.871, -16.58], [-5.437, 3.305, -16.496], [-8.429, 0.484, -16.614], [-11.515, 0.707, -16.598], [-2.493, 3.64, -16.435], [-5.454, 0.648, -16.425], [-2.475, 0.485, -16.406], [-9.887, 4.974, -14.81], [-0.916, 1.942, -14.728], [-10.034, 1.944, -14.79], [-6.858, 1.95, -14.745], [-4.008, 1.919, -14.66], [-11.441, 3.451, -14.728], [-8.491, 3.49, -14.725], [-0.887, 5.028, -14.589], [-7.187, 4.979, -14.586], [-2.44, 3.456, -14.551], [-3.939, 5.022, -14.498], [-8.492, 0.674, -14.549], [-5.478, 3.413, -14.548], [-11.421, 0.614, -14.533], [-5.509, 0.573, -14.385], [-2.43, 0.626, -14.369], [-9.994, 2.923, -12.093], [-7.937, 4.507, -12.044], [-0.056, 4.496, -12.042], [-3.985, 4.496, -11.988], [-5.976, 3.011, -11.79], [-2.01, 2.996, -11.776], [-9.998, 1.326, -10.079], [-5.989, 1.282, -9.984], [-1.997, 1.274, -9.972], [-8.004, 5.716, -10.024], [0.014, 5.706, -10.02], [-3.994, 5.708, -9.964], [-9.998, 2.839, -8.03], [-6.017, 2.872, -7.987], [-1.98, 2.874, -7.984], [-8.014, 4.422, -8.01], [-11.984, 4.419, -8.007], [-4.0, 4.4, -7.983], [-8.004, 0.0, -6.003], [-10.005, 1.308, -6.003], [-4.002, 0.0, -6.003], [-6.003, 1.308, -6.003], [0.0, 0.0, -6.003], [-2.001, 1.308, -6.003], [-8.004, 4.406, -4.002], [-10.005, 2.857, -4.002], [-4.002, 4.406, -4.002], [-6.003, 2.857, -4.002], [0.0, 4.406, -4.002], [-2.001, 2.857, -4.002], [-8.004, 0.0, -2.001], [-10.005, 1.308, -2.001], [-4.002, 0.0, -2.001], [-6.003, 1.308, -2.001], [0.0, 0.0, -2.001], [-2.001, 1.308, -2.001], [-8.004, 4.406, 0.0], [-10.005, 2.857, 0.0], [-4.002, 4.406, 0.0], [-6.003, 2.857, 0.0], [0.0, 4.406, 0.0], [-2.001, 2.857, 0.0], [-8.004, 0.0, 2.001], [-10.005, 1.308, 2.001], [-4.002, 0.0, 2.001], [-6.003, 1.308, 2.001], [0.0, 0.0, 2.001], [-2.001, 1.308, 2.001], [-8.004, 4.406, 4.002], [-10.005, 2.857, 4.002], [-4.002, 4.406, 4.002], [-6.003, 2.857, 4.002], [0.0, 4.406, 4.002], [-2.001, 2.857, 4.002], [-8.004, 0.0, 6.003], [-10.005, 1.308, 6.003], [-4.002, 0.0, 6.003], [-6.003, 1.308, 6.003], [0.0, 0.0, 6.003], [-2.001, 1.308, 6.003], [-7.976, 4.326, 7.869], [-0.012, 4.457, 8.0], [-10.045, 2.868, 7.955], [-2.028, 2.892, 8.01], [-4.037, 4.452, 8.165], [-5.974, 2.785, 8.092], [-8.08, 5.594, 9.824], [-11.936, 5.816, 10.002], [-9.906, 1.352, 9.988], [-2.015, 1.298, 10.036], [-6.15, 1.253, 10.187], [-4.052, 5.789, 10.281], [-9.208, 3.505, 11.242], [-11.618, 4.239, 11.677], [-1.873, 3.113, 11.78], [-6.8, 2.449, 12.492], [-3.832, 5.392, 12.807], [-7.002, 5.535, 13.572], [-10.158, 2.628, 14.09], [-10.117, 5.503, 14.115], [-11.542, 4.16, 14.161], [-0.965, 5.507, 14.157], [-3.837, 2.589, 14.229], [-0.98, 2.585, 14.225], [-2.44, 4.045, 14.291], [-5.216, 4.0, 14.251], [-8.79, 4.05, 14.281], [-5.121, 1.166, 14.308], [-8.83, 1.174, 14.316], [-2.422, 1.099, 14.348], [-11.509, 1.212, 14.407], [-6.963, 5.538, 16.022], [-9.956, 2.698, 16.123], [-1.046, 5.354, 16.158], [-5.52, 4.05, 16.156], [-4.089, 2.625, 16.261], [-9.995, 5.346, 16.182], [-8.41, 4.034, 16.177], [-8.508, 1.182, 16.205], [-5.454, 1.145, 16.189], [-3.939, 5.418, 16.22], [-0.988, 2.736, 16.227], [-11.498, 4.025, 16.256], [-2.529, 3.992, 16.305], [-2.48, 1.157, 16.27], [-11.498, 1.181, 16.261], [-6.932, 2.565, 16.326], [-0.924, 5.443, 18.24], [-10.055, 5.45, 18.238], [-6.961, 5.472, 18.207], [-4.035, 5.442, 18.268], [-1.042, 2.564, 18.276], [-9.952, 2.62, 18.203], [-7.055, 2.623, 18.29], [-3.947, 2.568, 18.317], [-11.44, 1.269, 18.356], [-8.546, 1.097, 18.334], [-5.531, 1.295, 18.181], [-2.488, 0.992, 18.33], [-11.548, 3.892, 18.342], [-8.469, 4.201, 18.243], [-5.469, 3.903, 18.16], [-2.448, 4.09, 18.4], [-11.42, 4.035, 20.303], [-8.583, 4.033, 20.245], [-5.435, 4.027, 20.256], [-2.62, 4.032, 20.367], [-11.606, 1.176, 20.31], [-8.413, 1.174, 20.333], [-5.604, 1.175, 20.257], [-2.436, 1.178, 20.297], [-10.0, 5.646, 20.249], [-7.004, 5.304, 20.323], [-4.034, 5.624, 20.358], [-1.032, 5.292, 20.241], [-10.002, 2.451, 20.219], [-6.995, 2.746, 20.412], [-4.052, 2.461, 20.413], [-1.016, 2.78, 20.291], [-9.982, 2.571, 22.3], [-7.021, 2.573, 22.421], [-3.973, 2.594, 22.435], [-1.009, 2.611, 22.328], [-9.977, 5.408, 22.273], [-6.937, 5.444, 22.354], [-4.064, 5.448, 22.38], [-1.015, 5.485, 22.282], [-8.394, 4.065, 22.223], [-5.52, 3.914, 22.262], [-2.483, 4.104, 22.392], [-11.559, 4.082, 22.309], [-8.532, 1.082, 22.398], [-5.464, 1.242, 22.263], [-2.591, 1.102, 22.26], [-11.436, 1.11, 22.304]]}, "structure_relaxed_in_r2scan": {"lattice_angstrom": [[0.0, 5.714, 0.0], [-12.006, 0.0, 0.0], [-1.605, 2.02, 40.936]], "species": ["N", "N", "N", "N", "V", "N", "N", "V", "N", "N", "V", "V", "V", "V", "V", "V", "V", "V", "V", "V", "V", "N", "N", "V", "V", "N", "V", "N", "N", "N", "N", "N", "In", "P", "P", "P", "In", "In", "P", "P", "P", "Ga", "Ga", "Ga", "In", "In", "In", "P", "P", "P", "Ga", "P", "Ga", "P", "Ga", "P", "P", "In", "P", "In", "P", "In", "Ga", "P", "Ga", "P", "Ga", "P", "P", "In", "P", "In", "P", "In", "Ga", "P", "Ga", "P", "Ga", "P", "P", "In", "P", "In", "P", "In", "Ga", "P", "Ga", "P", "Ga", "P", "P", "P", "In", "In", "P", "In", "Ga", "Ga", "P", "P", "P", "Ga", "In", "P", "In", "In", "P", "P", "N", "N", "V", "N", "N", "N", "V", "V", "V", "V", "V", "V", "V", "V", "V", "V", "N", "V", "V", "N", "N", "N", "V", "V", "N", "N", "N", "N", "V", "N", "N", "N", "N", "N", "N", "N", "N", "V", "V", "V", "V", "V", "V", "V", "V", "N", "N", "N", "N", "N", "N", "N", "N", "V", "V", "V", "V", "V", "V", "V", "V", "N", "N", "N", "N", "N", "N", "N", "N", "V", "V", "V", "V", "V", "V", "V", "V"], "cartesian_positions_angstrom": [[-9.751, 1.91, -16.667], [-9.88, 4.765, -16.666], [-6.801, 1.886, -16.587], [-0.962, 1.92, -16.623], [-8.279, 3.424, -16.576], [-0.829, 4.799, -16.582], [-3.844, 1.935, -16.589], [-11.355, 3.133, -16.63], [-3.876, 4.74, -16.565], [-6.771, 4.789, -16.566], [-5.418, 3.354, -16.452], [-8.29, 0.366, -16.534], [-11.368, 0.652, -16.586], [-2.384, 3.486, -16.465], [-5.209, 0.454, -16.382], [-2.413, 0.398, -16.432], [-9.709, 4.808, -14.775], [-0.773, 1.891, -14.752], [-9.857, 1.832, -14.694], [-6.791, 1.882, -14.678], [-3.888, 1.764, -14.664], [-11.338, 3.362, -14.704], [-8.302, 3.334, -14.623], [-0.683, 5.012, -14.583], [-7.057, 4.9, -14.525], [-2.316, 3.281, -14.562], [-4.004, 4.875, -14.488], [-8.369, 0.589, -14.445], [-5.312, 3.312, -14.469], [-11.233, 0.517, -14.478], [-5.444, 0.474, -14.314], [-2.325, 0.454, -14.396], [-9.98, 2.858, -12.079], [-7.973, 4.498, -12.014], [-0.004, 4.468, -12.054], [-4.024, 4.473, -11.968], [-6.016, 2.987, -11.79], [-2.008, 3.073, -11.747], [-10.006, 1.322, -10.035], [-6.001, 1.274, -9.971], [-2.0, 1.276, -10.01], [-8.014, 5.711, -10.007], [0.013, 5.701, -10.04], [-4.002, 5.718, -9.966], [-10.012, 2.853, -8.018], [-6.01, 2.875, -7.992], [-1.986, 2.862, -8.003], [-8.013, 4.413, -7.999], [-12.004, 4.424, -8.012], [-3.994, 4.404, -7.988], [-8.004, 0.0, -6.003], [-10.005, 1.308, -6.003], [-4.002, 0.0, -6.003], [-6.003, 1.308, -6.003], [0.0, 0.0, -6.003], [-2.001, 1.308, -6.003], [-8.004, 4.406, -4.002], [-10.005, 2.857, -4.002], [-4.002, 4.406, -4.002], [-6.003, 2.857, -4.002], [0.0, 4.406, -4.002], [-2.001, 2.857, -4.002], [-8.004, 0.0, -2.001], [-10.005, 1.308, -2.001], [-4.002, 0.0, -2.001], [-6.003, 1.308, -2.001], [0.0, 0.0, -2.001], [-2.001, 1.308, -2.001], [-8.004, 4.406, 0.0], [-10.005, 2.857, 0.0], [-4.002, 4.406, 0.0], [-6.003, 2.857, 0.0], [0.0, 4.406, 0.0], [-2.001, 2.857, 0.0], [-8.004, 0.0, 2.001], [-10.005, 1.308, 2.001], [-4.002, 0.0, 2.001], [-6.003, 1.308, 2.001], [0.0, 0.0, 2.001], [-2.001, 1.308, 2.001], [-8.004, 4.406, 4.002], [-10.005, 2.857, 4.002], [-4.002, 4.406, 4.002], [-6.003, 2.857, 4.002], [0.0, 4.406, 4.002], [-2.001, 2.857, 4.002], [-8.004, 0.0, 6.003], [-10.005, 1.308, 6.003], [-4.002, 0.0, 6.003], [-6.003, 1.308, 6.003], [0.0, 0.0, 6.003], [-2.001, 1.308, 6.003], [-7.966, 4.327, 7.868], [0.004, 4.456, 8.009], [-10.024, 2.866, 7.956], [-2.018, 2.908, 7.995], [-4.04, 4.446, 8.158], [-5.974, 2.772, 8.099], [-8.059, 5.551, 9.865], [-11.912, 5.812, 10.017], [-9.888, 1.341, 9.979], [-1.991, 1.306, 9.996], [-6.132, 1.246, 10.184], [-4.031, 5.78, 10.265], [-9.225, 3.474, 11.269], [-11.58, 4.272, 11.744], [-1.763, 3.07, 11.743], [-6.788, 2.45, 12.46], [-3.731, 5.295, 12.756], [-6.961, 5.349, 13.472], [-10.062, 2.529, 14.15], [-10.07, 5.391, 14.188], [-11.649, 4.042, 14.311], [-0.936, 5.429, 14.189], [-3.806, 2.492, 14.147], [-0.925, 2.503, 14.178], [-2.443, 3.932, 14.262], [-5.132, 3.954, 14.181], [-8.807, 3.969, 14.312], [-5.076, 1.061, 14.228], [-8.705, 1.063, 14.292], [-2.331, 1.028, 14.314], [-11.38, 1.121, 14.394], [-6.83, 5.296, 15.964], [-9.872, 2.366, 16.224], [-0.95, 5.229, 16.228], [-5.388, 3.971, 16.086], [-4.049, 2.529, 16.175], [-9.895, 5.548, 16.275], [-8.399, 3.945, 16.163], [-8.264, 1.103, 16.107], [-5.412, 1.049, 16.092], [-3.842, 5.348, 16.15], [-0.941, 2.705, 16.223], [-11.347, 3.95, 16.295], [-2.49, 3.904, 16.285], [-2.434, 1.068, 16.214], [-11.5, 1.108, 16.291], [-6.784, 2.543, 16.334], [-0.943, 5.391, 18.269], [-9.924, 5.412, 18.271], [-6.892, 5.36, 18.144], [-3.934, 5.349, 18.216], [-0.977, 2.474, 18.25], [-9.89, 2.552, 18.233], [-6.929, 2.54, 18.278], [-3.913, 2.477, 18.252], [-11.396, 1.22, 18.365], [-8.375, 1.086, 18.104], [-5.512, 1.106, 18.122], [-2.539, 1.046, 18.431], [-11.521, 3.889, 18.276], [-8.377, 4.019, 18.243], [-5.348, 3.874, 18.154], [-2.336, 3.946, 18.414], [-11.326, 3.942, 20.273], [-8.51, 3.96, 20.209], [-5.388, 3.952, 20.223], [-2.6, 3.93, 20.344], [-11.571, 1.09, 20.297], [-8.337, 1.096, 20.177], [-5.576, 1.084, 20.182], [-2.37, 1.09, 20.321], [-9.944, 5.584, 20.289], [-6.947, 5.262, 20.275], [-4.011, 5.559, 20.354], [-0.968, 5.132, 20.296], [-9.931, 2.306, 20.262], [-6.955, 2.683, 20.408], [-4.021, 2.313, 20.332], [-0.957, 2.747, 20.292], [-9.887, 2.501, 22.3], [-6.916, 2.414, 22.42], [-3.999, 2.542, 22.369], [-0.908, 2.534, 22.304], [-9.801, 5.338, 22.291], [-6.919, 5.386, 22.333], [-3.962, 5.37, 22.35], [-0.982, 5.379, 22.29], [-8.242, 3.872, 22.146], [-5.62, 3.906, 22.221], [-2.467, 3.844, 22.297], [-11.366, 4.142, 22.245], [-8.433, 1.08, 22.185], [-5.319, 1.085, 22.171], [-2.501, 1.174, 22.234], [-11.368, 0.974, 22.251]]}}, {"contact_face": "(110)", "contact_strains_percent": [-1.5, -2.4], "area_angstrom2": 45.7, "formula": "Ga14In14N34P28V33", "electron_barrier_eV": 1.15, "hole_barrier_eV": 0.58, "interface_energy_J_per_m2": 1.37, "rough_electron_barriers_at_the_semiconductors_upper_and_lower_faces_from_the_field_in_its_middle_eV": [1.48, 0.82], "k_mesh": [4, 4, 1], "largest_force_eV_per_angstrom": 0.196, "relaxation_settled": true, "thickest_mixed_layer_angstrom": 0.0, "contact_atoms": 67, "contact_atoms_over_3.6_angstrom_from_the_semiconductors": 45, "structure_from_the_learned_potential": {"lattice_angstrom": [[4.002, 5.714, 0.0], [-4.002, 5.714, 0.0], [-1.885, 0.592, 41.328]], "species": ["V", "V", "V", "N", "N", "N", "N", "V", "N", "N", "N", "N", "V", "V", "V", "V", "V", "V", "V", "N", "N", "N", "N", "P", "P", "Ga", "Ga", "In", "In", "P", "P", "P", "P", "Ga", "Ga", "In", "In", "P", "P", "Ga", "P", "Ga", "P", "P", "In", "P", "In", "Ga", "P", "Ga", "P", "P", "In", "P", "In", "Ga", "P", "Ga", "P", "P", "In", "P", "In", "Ga", "P", "Ga", "P", "P", "P", "In", "In", "Ga", "Ga", "P", "P", "P", "P", "In", "In", "N", "N", "V", "V", "N", "N", "V", "N", "N", "V", "V", "V", "V", "V", "V", "V", "N", "N", "N", "N", "N", "N", "N", "N", "V", "V", "V", "V", "N", "N", "N", "N", "V", "V", "V", "V", "N", "N", "N", "N", "V", "V", "V", "V"], "cartesian_positions_angstrom": [[2.055, 8.294, -18.975], [2.037, 5.256, -18.952], [-1.954, 8.287, -18.944], [0.026, 2.519, -18.797], [0.032, 8.228, -18.81], [0.013, 11.081, -18.83], [0.003, 5.372, -18.844], [-1.982, 5.224, -18.824], [2.015, 6.792, -17.462], [-1.985, 6.785, -17.445], [2.008, 3.932, -17.384], [-1.993, 3.938, -17.394], [0.038, 1.0, -17.211], [-0.01, 6.706, -17.222], [-0.01, 4.04, -17.178], [0.012, 9.749, -17.163], [-1.988, 8.115, -16.158], [2.019, 8.203, -16.153], [2.012, 5.432, -16.138], [0.017, 8.217, -15.988], [0.015, 2.508, -15.982], [0.044, 5.342, -15.816], [-0.017, 11.058, -15.812], [2.018, 7.018, -14.013], [-1.982, 7.13, -13.953], [-0.048, 5.816, -13.905], [0.082, 11.533, -13.902], [2.011, 8.576, -11.996], [-1.988, 8.632, -11.969], [-0.006, 4.406, -12.001], [0.03, 10.122, -11.999], [2.011, 7.005, -10.014], [-1.993, 7.041, -9.994], [-0.009, 5.721, -10.002], [0.024, 11.432, -9.998], [2.006, 8.566, -8.006], [-1.996, 8.584, -7.987], [-0.0, 4.412, -8.009], [0.011, 10.124, -8.005], [4.002, 5.714, -6.003], [-2.001, 7.021, -6.003], [0.0, 5.714, -6.003], [2.001, 7.021, -6.003], [0.0, 10.119, -4.002], [2.001, 2.857, -4.002], [0.0, 4.406, -4.002], [-2.001, 2.857, -4.002], [4.002, 5.714, -2.001], [-2.001, 7.021, -2.001], [0.0, 5.714, -2.001], [2.001, 7.021, -2.001], [0.0, 10.119, 0.0], [2.001, 2.857, 0.0], [0.0, 4.406, 0.0], [-2.001, 2.857, 0.0], [4.002, 5.714, 2.001], [-2.001, 7.021, 2.001], [0.0, 5.714, 2.001], [2.001, 7.021, 2.001], [0.0, 10.119, 4.002], [2.001, 2.857, 4.002], [0.0, 4.406, 4.002], [-2.001, 2.857, 4.002], [4.002, 5.714, 6.003], [-2.001, 7.021, 6.003], [0.0, 5.714, 6.003], [2.001, 7.021, 6.003], [-0.003, 10.099, 7.957], [-0.005, 4.385, 7.958], [1.997, 8.544, 8.052], [-2.005, 8.544, 8.054], [-0.006, 11.391, 9.944], [-0.008, 5.678, 9.944], [1.994, 6.991, 10.07], [-2.008, 6.994, 10.073], [-0.013, 10.059, 11.882], [-0.01, 4.346, 11.882], [1.989, 8.543, 12.135], [-2.013, 8.54, 12.149], [1.987, 5.924, 13.662], [-2.015, 5.922, 13.662], [-0.017, 11.569, 13.812], [-0.017, 5.855, 13.812], [-0.014, 1.71, 14.951], [-0.013, 7.424, 14.952], [-2.011, 7.275, 15.105], [-0.016, 10.204, 15.039], [-0.016, 4.49, 15.039], [1.992, 7.271, 15.107], [1.982, 4.622, 15.185], [-2.02, 4.625, 15.186], [-0.021, 3.049, 16.313], [-0.023, 8.762, 16.312], [-0.009, 0.281, 16.446], [-0.01, 5.993, 16.446], [1.984, 8.81, 16.554], [-2.017, 8.808, 16.555], [1.992, 5.952, 16.623], [-2.011, 5.952, 16.626], [0.007, 10.231, 17.982], [-0.032, 1.692, 17.921], [0.006, 4.51, 17.974], [-0.033, 7.408, 17.92], [-2.058, 7.437, 18.138], [1.965, 4.482, 18.153], [1.946, 7.445, 18.13], [-2.042, 4.478, 18.156], [2.083, 5.978, 19.552], [2.132, 8.828, 19.571], [-1.918, 5.973, 19.553], [-1.868, 8.841, 19.563], [0.151, 2.992, 19.424], [0.114, 6.014, 19.37], [0.154, 8.716, 19.42], [0.108, 11.745, 19.397], [0.057, 7.356, 20.968], [0.08, 10.256, 20.892], [0.064, 1.652, 20.996], [0.076, 4.53, 20.863], [-1.94, 4.5, 21.097], [-1.986, 7.505, 21.017], [2.056, 4.502, 21.097], [2.026, 7.489, 21.054]]}, "structure_relaxed_in_r2scan": {"lattice_angstrom": [[4.002, 5.714, 0.0], [-4.002, 5.714, 0.0], [-2.013, 0.517, 41.339]], "species": ["V", "V", "V", "N", "N", "N", "N", "V", "N", "N", "N", "N", "V", "V", "V", "V", "V", "V", "V", "N", "N", "N", "N", "P", "P", "Ga", "Ga", "In", "In", "P", "P", "P", "P", "Ga", "Ga", "In", "In", "P", "P", "Ga", "P", "Ga", "P", "P", "In", "P", "In", "Ga", "P", "Ga", "P", "P", "In", "P", "In", "Ga", "P", "Ga", "P", "P", "In", "P", "In", "Ga", "P", "Ga", "P", "P", "P", "In", "In", "Ga", "Ga", "P", "P", "P", "P", "In", "In", "N", "N", "V", "V", "N", "N", "V", "N", "N", "V", "V", "V", "V", "V", "V", "V", "N", "N", "N", "N", "N", "N", "N", "N", "V", "V", "V", "V", "N", "N", "N", "N", "V", "V", "V", "V", "N", "N", "N", "N", "V", "V", "V", "V"], "cartesian_positions_angstrom": [[1.995, 8.24, -18.996], [2.0, 5.212, -19.009], [-1.988, 8.287, -18.916], [0.001, 2.44, -18.879], [0.007, 8.148, -18.877], [-0.008, 10.984, -18.758], [0.015, 5.276, -18.763], [-1.997, 5.188, -18.833], [2.004, 6.726, -17.498], [-1.995, 6.775, -17.469], [2.009, 3.89, -17.371], [-1.997, 3.862, -17.41], [-0.0, 1.016, -17.293], [0.011, 6.717, -17.262], [0.009, 3.993, -17.13], [0.005, 9.71, -17.118], [-2.009, 8.07, -16.155], [2.016, 8.12, -16.177], [2.003, 5.39, -16.147], [0.005, 8.182, -16.007], [0.005, 2.467, -15.997], [0.045, 5.316, -15.816], [-0.04, 11.036, -15.822], [2.003, 7.011, -14.018], [-1.998, 7.143, -13.939], [-0.07, 5.821, -13.924], [0.075, 11.538, -13.926], [2.004, 8.564, -11.988], [-2.0, 8.641, -11.946], [-0.022, 4.418, -12.009], [0.026, 10.129, -12.013], [2.002, 6.997, -10.017], [-1.999, 7.032, -9.997], [-0.013, 5.707, -9.997], [0.016, 11.421, -10.003], [2.001, 8.556, -8.008], [-1.999, 8.575, -7.99], [-0.007, 4.405, -8.003], [0.009, 10.122, -8.006], [4.002, 5.714, -6.003], [-2.001, 7.021, -6.003], [0.0, 5.714, -6.003], [2.001, 7.021, -6.003], [0.0, 10.119, -4.002], [2.001, 2.857, -4.002], [0.0, 4.406, -4.002], [-2.001, 2.857, -4.002], [4.002, 5.714, -2.001], [-2.001, 7.021, -2.001], [0.0, 5.714, -2.001], [2.001, 7.021, -2.001], [0.0, 10.119, 0.0], [2.001, 2.857, 0.0], [0.0, 4.406, 0.0], [-2.001, 2.857, 0.0], [4.002, 5.714, 2.001], [-2.001, 7.021, 2.001], [0.0, 5.714, 2.001], [2.001, 7.021, 2.001], [0.0, 10.119, 4.002], [2.001, 2.857, 4.002], [0.0, 4.406, 4.002], [-2.001, 2.857, 4.002], [4.002, 5.714, 6.003], [-2.001, 7.021, 6.003], [0.0, 5.714, 6.003], [2.001, 7.021, 6.003], [-0.0, 10.106, 7.952], [-0.002, 4.391, 7.953], [1.999, 8.545, 8.061], [-2.002, 8.546, 8.06], [-0.004, 11.42, 9.904], [-0.0, 5.706, 9.904], [1.998, 7.004, 10.083], [-2.002, 7.0, 10.08], [-0.004, 10.021, 11.793], [-0.006, 4.29, 11.786], [1.991, 8.511, 12.214], [-2.002, 8.511, 12.206], [1.992, 5.8, 13.64], [-2.006, 5.804, 13.639], [-0.008, 11.422, 13.757], [-0.006, 5.688, 13.738], [-0.007, 1.516, 14.968], [-0.007, 7.272, 14.89], [-1.966, 7.155, 15.025], [-0.007, 10.024, 14.957], [-0.007, 4.31, 14.97], [1.951, 7.161, 15.027], [2.0, 4.463, 15.126], [-2.014, 4.461, 15.127], [-0.009, 2.904, 16.26], [-0.007, 8.638, 16.256], [-0.007, 0.051, 16.422], [-0.01, 5.819, 16.373], [1.989, 8.669, 16.49], [-2.007, 8.669, 16.486], [1.99, 5.813, 16.571], [-2.008, 5.816, 16.572], [-0.011, 10.087, 17.972], [-0.006, 1.552, 17.858], [-0.008, 4.383, 17.963], [-0.006, 7.279, 17.846], [-1.994, 7.394, 18.066], [1.974, 4.262, 18.058], [1.994, 7.38, 18.071], [-1.987, 4.277, 18.058], [1.995, 5.816, 19.439], [1.987, 8.657, 19.608], [-2.016, 5.817, 19.432], [-2.01, 8.658, 19.616], [-0.016, 2.853, 19.391], [-0.01, 5.998, 19.404], [-0.017, 8.598, 19.373], [-0.016, 11.715, 19.429], [-0.011, 7.25, 20.978], [-0.008, 10.143, 20.895], [-0.009, 1.546, 21.028], [-0.007, 4.408, 20.827], [-1.988, 4.448, 21.061], [-2.028, 7.068, 21.044], [1.974, 4.441, 21.072], [2.01, 7.08, 21.056]]}}, {"contact_face": "(110)", "contact_strains_percent": [-1.5, -2.4], "area_angstrom2": 68.6, "formula": "Ga18In22N47P38V50", "electron_barrier_eV": 0.87, "hole_barrier_eV": 0.87, "interface_energy_J_per_m2": 1.56, "rough_electron_barriers_at_the_semiconductors_upper_and_lower_faces_from_the_field_in_its_middle_eV": [0.76, 0.98], "k_mesh": [4, 4, 1], "largest_force_eV_per_angstrom": 0.114, "relaxation_settled": true, "thickest_mixed_layer_angstrom": 0.8, "contact_atoms": 97, "contact_atoms_over_3.6_angstrom_from_the_semiconductors": 60, "structure_from_the_learned_potential": {"lattice_angstrom": [[4.002, 5.714, 0.0], [-8.004, 5.714, 0.0], [-5.043, 1.113, 39.059]], "species": ["N", "N", "N", "N", "N", "V", "N", "V", "V", "V", "V", "V", "V", "V", "V", "N", "V", "N", "V", "V", "N", "N", "N", "N", "V", "V", "V", "N", "N", "P", "In", "In", "In", "P", "P", "P", "P", "Ga", "Ga", "Ga", "In", "In", "In", "P", "P", "P", "Ga", "P", "Ga", "P", "Ga", "P", "P", "In", "P", "In", "P", "In", "Ga", "P", "Ga", "P", "Ga", "P", "P", "In", "P", "In", "P", "In", "Ga", "P", "Ga", "P", "Ga", "P", "P", "In", "P", "In", "P", "In", "Ga", "P", "Ga", "P", "Ga", "P", "P", "P", "P", "In", "In", "In", "Ga", "Ga", "Ga", "P", "P", "P", "In", "P", "In", "P", "V", "In", "In", "P", "N", "V", "N", "N", "V", "V", "V", "V", "V", "V", "N", "N", "N", "N", "N", "N", "V", "V", "V", "V", "V", "N", "V", "V", "N", "N", "V", "N", "N", "N", "V", "N", "N", "N", "N", "N", "N", "V", "V", "V", "V", "V", "V", "N", "N", "N", "N", "N", "N", "V", "V", "V", "V", "V", "V", "N", "N", "N", "N", "N", "N", "V", "V", "V", "V", "V", "V"], "cartesian_positions_angstrom": [[-3.293, 6.86, -16.244], [-1.95, 3.016, -16.181], [-0.64, 7.782, -16.091], [-4.628, 10.646, -16.175], [-6.016, 5.88, -16.084], [-3.957, 8.818, -16.086], [0.727, 4.0, -16.062], [-2.56, 4.985, -16.067], [-1.475, 9.656, -16.011], [2.77, 6.8, -15.974], [-6.793, 7.763, -15.939], [-0.054, 5.869, -15.934], [-4.54, 6.367, -14.824], [-2.03, 7.153, -14.693], [0.811, 8.252, -14.744], [-3.998, 4.426, -14.72], [-0.704, 3.48, -14.665], [-5.317, 8.243, -14.677], [-3.41, 11.128, -14.616], [2.096, 4.489, -14.639], [-2.63, 9.177, -14.586], [-1.25, 5.386, -14.51], [1.353, 6.353, -14.543], [0.03, 1.618, -14.453], [-3.952, 8.56, -13.487], [-2.771, 4.888, -13.42], [-1.408, 1.301, -13.287], [-3.395, 6.775, -13.196], [-2.025, 3.078, -13.216], [-4.547, 10.556, -12.392], [-5.842, 5.757, -12.38], [-1.048, 7.799, -12.143], [0.598, 4.129, -12.127], [-4.008, 4.273, -11.462], [1.972, 7.074, -10.356], [-6.047, 7.13, -10.157], [-1.935, 6.896, -9.93], [0.1, 5.581, -9.906], [3.918, 5.86, -9.888], [-4.034, 5.779, -9.712], [-2.004, 2.778, -8.163], [-1.965, 8.561, -8.029], [-5.998, 8.58, -8.012], [-3.985, 10.107, -8.035], [-0.002, 4.349, -7.93], [-3.978, 4.367, -7.871], [-4.002, 5.714, -6.003], [-2.001, 7.021, -6.003], [4.002, 5.714, -6.003], [-6.003, 7.021, -6.003], [0.0, 5.714, -6.003], [2.001, 7.021, -6.003], [-4.002, 4.406, -4.002], [-2.001, 8.57, -4.002], [-4.002, 10.119, -4.002], [2.001, 2.857, -4.002], [0.0, 4.406, -4.002], [-2.001, 2.857, -4.002], [-4.002, 5.714, -2.001], [-2.001, 7.021, -2.001], [4.002, 5.714, -2.001], [-6.003, 7.021, -2.001], [0.0, 5.714, -2.001], [2.001, 7.021, -2.001], [-4.002, 4.406, 0.0], [-2.001, 8.57, 0.0], [-4.002, 10.119, 0.0], [2.001, 2.857, 0.0], [0.0, 4.406, 0.0], [-2.001, 2.857, 0.0], [-4.002, 5.714, 2.001], [-2.001, 7.021, 2.001], [4.002, 5.714, 2.001], [-6.003, 7.021, 2.001], [0.0, 5.714, 2.001], [2.001, 7.021, 2.001], [-4.002, 4.406, 4.002], [-2.001, 8.57, 4.002], [-4.002, 10.119, 4.002], [2.001, 2.857, 4.002], [0.0, 4.406, 4.002], [-2.001, 2.857, 4.002], [-4.002, 5.714, 6.003], [-2.001, 7.021, 6.003], [4.002, 5.714, 6.003], [-6.003, 7.021, 6.003], [0.0, 5.714, 6.003], [2.001, 7.021, 6.003], [-4.016, 4.358, 7.856], [0.007, 4.352, 7.972], [-3.995, 10.127, 8.038], [-5.983, 8.544, 8.027], [-2.02, 2.825, 8.051], [-2.006, 8.531, 8.09], [-3.898, 5.622, 9.788], [3.906, 5.896, 9.895], [-0.035, 5.638, 9.947], [-5.905, 6.933, 10.037], [-1.976, 6.966, 10.144], [1.871, 7.114, 10.186], [-3.403, 3.79, 11.558], [-0.232, 4.179, 11.873], [-6.002, 8.606, 11.959], [3.392, 5.39, 12.191], [-1.626, 1.885, 12.692], [-2.019, 6.678, 12.874], [-2.819, 9.399, 13.152], [-4.539, 5.358, 13.533], [0.925, 7.078, 13.815], [1.664, 5.234, 14.021], [-0.318, 2.288, 14.046], [-5.644, 8.949, 14.075], [-1.03, 4.129, 14.135], [-3.682, 3.211, 14.246], [-7.778, 6.168, 14.291], [1.111, 2.78, 15.349], [-0.242, 6.629, 15.341], [-1.773, 1.804, 15.377], [-1.068, 8.46, 15.429], [0.286, 4.673, 15.431], [-3.72, 7.517, 15.54], [-2.4, 3.747, 15.534], [2.92, 5.596, 15.528], [-6.42, 6.563, 15.56], [-3.189, 5.71, 15.533], [-5.642, 4.665, 15.561], [-4.405, 9.216, 15.625], [-2.263, 8.091, 16.887], [-5.167, 7.002, 16.909], [-1.683, 6.143, 16.848], [1.43, 5.119, 16.984], [-3.837, 3.204, 16.993], [0.943, 7.046, 16.968], [-0.412, 2.312, 16.886], [-1.016, 4.268, 17.023], [-5.753, 8.933, 17.021], [-3.065, 9.937, 16.949], [-4.367, 5.147, 17.035], [-7.709, 6.186, 17.103], [-6.378, 6.544, 18.549], [-2.386, 3.674, 18.426], [2.913, 5.568, 18.434], [-3.679, 7.499, 18.408], [-1.072, 8.437, 18.533], [0.266, 4.627, 18.557], [-2.85, 5.631, 18.444], [0.837, 2.677, 18.429], [-5.793, 4.576, 18.444], [-0.458, 6.487, 18.398], [-1.537, 1.802, 18.448], [-4.239, 9.405, 18.491], [-3.004, 9.906, 20.025], [0.97, 7.051, 19.835], [-5.698, 8.951, 19.856], [-4.348, 5.145, 19.848], [-1.681, 6.097, 20.016], [-0.361, 2.282, 20.014], [-3.639, 3.278, 20.027], [-7.854, 6.056, 19.979], [-2.546, 7.948, 20.007], [-1.214, 4.154, 19.995], [1.711, 5.192, 20.024], [-4.938, 7.096, 20.019], [-3.69, 7.45, 21.586], [0.306, 4.63, 21.42], [-6.319, 6.536, 21.443], [-1.015, 8.427, 21.468], [-2.392, 3.638, 21.558], [2.977, 5.541, 21.549], [-0.172, 6.579, 21.401], [-4.41, 9.304, 21.382], [-3.097, 5.51, 21.382], [-1.755, 1.69, 21.37], [1.146, 2.768, 21.416], [-5.505, 4.64, 21.431]]}, "structure_relaxed_in_r2scan": {"lattice_angstrom": [[4.002, 5.714, 0.0], [-8.004, 5.714, 0.0], [-5.099, 1.171, 39.136]], "species": ["N", "N", "N", "N", "N", "V", "N", "V", "V", "V", "V", "V", "V", "V", "V", "N", "V", "N", "V", "V", "N", "N", "N", "N", "V", "V", "V", "N", "N", "P", "In", "In", "In", "P", "P", "P", "P", "Ga", "Ga", "Ga", "In", "In", "In", "P", "P", "P", "Ga", "P", "Ga", "P", "Ga", "P", "P", "In", "P", "In", "P", "In", "Ga", "P", "Ga", "P", "Ga", "P", "P", "In", "P", "In", "P", "In", "Ga", "P", "Ga", "P", "Ga", "P", "P", "In", "P", "In", "P", "In", "Ga", "P", "Ga", "P", "Ga", "P", "P", "P", "P", "In", "In", "In", "Ga", "Ga", "Ga", "P", "P", "P", "In", "P", "In", "P", "V", "In", "In", "P", "N", "V", "N", "N", "V", "V", "V", "V", "V", "V", "N", "N", "N", "N", "N", "N", "V", "V", "V", "V", "V", "N", "V", "V", "N", "N", "V", "N", "N", "N", "V", "N", "N", "N", "N", "N", "N", "V", "V", "V", "V", "V", "V", "N", "N", "N", "N", "N", "N", "V", "V", "V", "V", "V", "V", "N", "N", "N", "N", "N", "N", "V", "V", "V", "V", "V", "V"], "cartesian_positions_angstrom": [[-3.362, 6.83, -16.302], [-2.005, 2.996, -16.259], [-0.73, 7.752, -16.151], [-4.721, 10.639, -16.214], [-6.116, 5.849, -16.118], [-4.019, 8.812, -16.114], [0.653, 3.96, -16.073], [-2.617, 4.919, -16.148], [-1.56, 9.616, -16.041], [2.66, 6.781, -16.05], [-6.88, 7.733, -15.988], [-0.14, 5.794, -16.061], [-4.659, 6.383, -14.88], [-2.153, 7.139, -14.756], [0.686, 8.215, -14.835], [-4.05, 4.427, -14.792], [-0.828, 3.528, -14.723], [-5.388, 8.251, -14.723], [-3.484, 11.049, -14.661], [2.02, 4.464, -14.649], [-2.69, 9.153, -14.584], [-1.343, 5.395, -14.602], [1.274, 6.32, -14.648], [-0.07, 1.592, -14.534], [-4.02, 8.532, -13.493], [-2.844, 4.876, -13.472], [-1.484, 1.274, -13.381], [-3.411, 6.762, -13.219], [-2.092, 3.062, -13.299], [-4.598, 10.585, -12.424], [-5.886, 5.82, -12.42], [-0.935, 7.732, -12.206], [0.576, 4.168, -12.131], [-4.079, 4.276, -11.51], [1.945, 7.122, -10.303], [-6.059, 7.096, -10.137], [-1.945, 6.904, -9.986], [0.087, 5.597, -9.884], [3.873, 5.842, -9.917], [-4.035, 5.768, -9.746], [-2.018, 2.784, -8.137], [-1.974, 8.544, -8.057], [-6.01, 8.58, -8.015], [-3.99, 10.104, -8.038], [-0.018, 4.349, -7.914], [-3.991, 4.37, -7.884], [-4.002, 5.714, -6.003], [-2.001, 7.021, -6.003], [4.002, 5.714, -6.003], [-6.003, 7.021, -6.003], [0.0, 5.714, -6.003], [2.001, 7.021, -6.003], [-4.002, 4.406, -4.002], [-2.001, 8.57, -4.002], [-4.002, 10.119, -4.002], [2.001, 2.857, -4.002], [0.0, 4.406, -4.002], [-2.001, 2.857, -4.002], [-4.002, 5.714, -2.001], [-2.001, 7.021, -2.001], [4.002, 5.714, -2.001], [-6.003, 7.021, -2.001], [0.0, 5.714, -2.001], [2.001, 7.021, -2.001], [-4.002, 4.406, 0.0], [-2.001, 8.57, 0.0], [-4.002, 10.119, 0.0], [2.001, 2.857, 0.0], [0.0, 4.406, 0.0], [-2.001, 2.857, 0.0], [-4.002, 5.714, 2.001], [-2.001, 7.021, 2.001], [4.002, 5.714, 2.001], [-6.003, 7.021, 2.001], [0.0, 5.714, 2.001], [2.001, 7.021, 2.001], [-4.002, 4.406, 4.002], [-2.001, 8.57, 4.002], [-4.002, 10.119, 4.002], [2.001, 2.857, 4.002], [0.0, 4.406, 4.002], [-2.001, 2.857, 4.002], [-4.002, 5.714, 6.003], [-2.001, 7.021, 6.003], [4.002, 5.714, 6.003], [-6.003, 7.021, 6.003], [0.0, 5.714, 6.003], [2.001, 7.021, 6.003], [-4.014, 4.369, 7.866], [0.017, 4.365, 7.979], [-3.993, 10.117, 8.018], [-5.982, 8.537, 8.033], [-2.016, 2.847, 8.028], [-1.995, 8.535, 8.089], [-3.852, 5.599, 9.838], [3.911, 5.878, 9.891], [-0.027, 5.651, 9.972], [-5.893, 6.904, 10.027], [-1.956, 7.0, 10.163], [1.879, 7.125, 10.15], [-3.205, 3.768, 11.579], [-0.125, 4.2, 11.903], [-5.959, 8.502, 11.978], [3.35, 5.315, 12.167], [-1.737, 1.698, 12.697], [-2.14, 6.606, 12.862], [-2.953, 9.29, 13.215], [-4.651, 5.327, 13.502], [0.797, 7.018, 13.808], [1.617, 5.196, 13.969], [-0.449, 2.23, 14.023], [-5.712, 8.92, 14.085], [-1.074, 4.058, 14.134], [-3.848, 3.129, 14.231], [-7.835, 6.139, 14.274], [1.048, 2.769, 15.366], [-0.37, 6.646, 15.409], [-1.913, 1.793, 15.357], [-1.229, 8.436, 15.441], [0.188, 4.674, 15.388], [-3.798, 7.519, 15.548], [-2.53, 3.762, 15.446], [2.827, 5.585, 15.496], [-6.514, 6.535, 15.557], [-3.336, 5.725, 15.539], [-5.714, 4.651, 15.56], [-4.501, 9.211, 15.656], [-2.339, 8.005, 16.948], [-5.242, 7.007, 16.918], [-1.788, 6.067, 16.826], [1.32, 5.096, 16.978], [-3.93, 3.169, 16.976], [0.826, 7.026, 16.956], [-0.508, 2.285, 16.819], [-1.096, 4.145, 17.014], [-5.879, 8.933, 17.025], [-3.162, 9.899, 16.95], [-4.49, 5.126, 17.035], [-7.831, 6.188, 17.078], [-6.5, 6.553, 18.536], [-2.476, 3.691, 18.407], [2.791, 5.588, 18.414], [-3.795, 7.507, 18.388], [-1.152, 8.467, 18.548], [0.15, 4.638, 18.543], [-2.957, 5.658, 18.457], [0.646, 2.668, 18.45], [-5.953, 4.602, 18.471], [-0.623, 6.521, 18.416], [-1.614, 1.855, 18.413], [-4.413, 9.432, 18.507], [-3.121, 9.899, 20.045], [0.862, 7.041, 19.825], [-5.838, 8.934, 19.873], [-4.453, 5.129, 19.84], [-1.814, 6.093, 20.054], [-0.498, 2.265, 20.047], [-3.676, 3.245, 20.028], [-7.987, 6.008, 20.008], [-2.668, 7.925, 20.016], [-1.341, 4.131, 20.038], [1.628, 5.192, 20.016], [-5.001, 7.084, 19.998], [-3.826, 7.512, 21.592], [0.191, 4.678, 21.437], [-6.444, 6.554, 21.435], [-1.115, 8.466, 21.469], [-2.508, 3.687, 21.611], [2.826, 5.592, 21.585], [-0.294, 6.62, 21.402], [-4.556, 9.387, 21.407], [-3.285, 5.56, 21.442], [-1.93, 1.748, 21.407], [0.99, 2.837, 21.428], [-5.57, 4.694, 21.428]]}}], "notes_on_the_results": {"notes": ["at this strain the contact's ideal crystal is unstable, and distorts in the cell as it does in the bulk; the interface energy is rough, since a thin film needn't distort just as that bulk does, and each 0.03 eV an atom between them is worth about 0.4 J/m², or 25% of the interface energy", "the search could add or remove atoms at the chemical potentials given, as if from a reservoir, and the interface energy includes what that gained; had the two crystals been their only source, with pure elements left over or the alloy's proportions shifted, the same cells would give 1.80 J/m², or less if those elements reacted in turn"]}, "run_times": ["structure search with the learned potential PET-MAD, 3 runs (123 to 187 atoms): 561 to 846 s each on 16 vCPUs (AMD EPYC).", "r²SCAN relaxation in our DFT code, 3 runs (123 to 187 atoms): 463 to 1,466 s each on 16 vCPUs (Intel Xeon).", "r²SCAN single point in our DFT code (187 atoms): 873 s on 16 vCPUs (AMD EPYC).", "r²SCAN single point in our DFT code, 2 runs (123 to 175 atoms): 120 to 308 s each on 16 vCPUs (AMD EPYC, Intel Xeon).", "relaxation of the strained bulk contact with the learned potential PET-MAD, 3 runs (2 atoms): 13 to 14 s each on 4 vCPUs (AMD EPYC).", "relaxations of a shaken bulk supercell with the learned potential PET-MAD, 3 runs (48 to 72 atoms): 47 to 100 s each on 16 vCPUs (AMD EPYC).", "r²SCAN relaxation of a bulk supercell of the contact in our DFT code, 3 runs (48 to 72 atoms): 51 to 159 s each on 16 vCPUs (AMD EPYC, Intel Xeon).", "r²SCAN single point of a bulk supercell of the contact in our DFT code, 6 runs (48 to 72 atoms): 25 to 92 s each on 16 vCPUs (AMD EPYC, Intel Xeon).", "r²SCAN single points of the bulk references in our DFT code (2 atoms): 15 s on 16 vCPUs (Intel Xeon)."]}